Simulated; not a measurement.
{"formula": "ZnInGaO4", "crystal": "ordered InGaZnO4", "space_group": "R3m", "property": "how much a point defect lowers the lattice thermal conductivity", "of": {"defect": "Gd on Zn's site", "site": "3a (0, 0, -0.0004)", "charge": 1, "unpaired_electrons": 0, "guest's_distance_from_that_site_in_r²SCAN_Å": 0.02, "masses_amu": {"Gd": 157.2, "Zn": 65.4}, "1e20_per_cm3_as_percent_of_the_atoms": 0.12}, "series": ["Defects on Zn's site in ordered InGaZnO4, at a charge of +1, as scatterers of heat", "Gd on Zn's site in ordered InGaZnO4, at each charge, as a scatterer of heat", "Gd on Zn's site in different crystals, at a charge of +1, as a scatterer of heat"], "method": {"programs": "VASP 6.6.1 for the forces, phono3py 4.13 for three-phonon scattering and the Boltzmann equation, FourPhonon 1.3 for four-phonon scattering, and our own scripts for the sum over the three lowest branches, isotope scattering (by Tamura's formula), relaxations, force constants and T-matrix", "steps": ["The defect's spin and starting structure were taken from a separate search of ours in VASP, among several structures. By that search's energies in r²SCAN, set against HSE06's band edges, this is its stable charge for Fermi levels from 0 to 3 eV above the valence-band top, in a gap of 3.03 eV.", "It was relaxed in r²SCAN in supercells of 63 and 175 sites, and from r²SCAN's structure in HSE06 and in PBEsol in 63, each at that method's own lattice constants, in a uniform background charge. Its distances and stretching constants are given for the large supercell in r²SCAN, and for the small one in the other two.", "In each of those, force constants were calculated for the guest and its first neighbours, and for any far-moved or spin-bearing atoms and their neighbours, by moves of ±0.02 Å, with symmetry used for equivalent atoms. In r²SCAN's small supercell that was done for the nearest 15 atoms, out to about the second neighbours, and every method takes the outer ones' part from there. HSE06 and PBEsol take the change from the small supercell to the large one from r²SCAN. Further out, to about 9 Å, the change in the force constants comes from the defect's strain and the pure crystal's third-order constants.", "Each phonon's rate of scattering is the T-matrix's, which holds to all orders for one defect in an endless crystal (after Mingo and others, 2010). It's averaged over the defect's orientations, multiplied by the concentration, and added to the phonon's other rates. A rate that is given for a frequency is a weighted mean over the phonons within about 12% of it, each scaled to it as the fourth power (or within about 20% and as the square, for the pure crystal's). So near a sharp resonance it can be far from the rate at that very frequency. Mass and bonds interfere, so their separate parts don't add up to the whole. A resonance here is a frequency at which one scattering channel's phase shift rises through an odd multiple of π/2, where that channel scatters as strongly as it can. It may be sharp or very broad, and is counted only if the shift goes on by at least 0.1π before it falls back. The shifts are found with the crystal's spectrum smoothed over about 0.2% of its highest frequency, so a resonance that needs a sharper feature of that spectrum, such as a flat band's edge, isn't counted. In 200 tests on coarser grids of frequencies and wavevectors, 96% gave the same result within 3%. In the others the lowest resonance moved by up to 60%, or was found on only one grid.", "The pure crystal was relaxed in each method, at 0 K and with no thermal expansion. HSE06's was relaxed in r²SCAN with the hybrid's change in the forces and stress added, as found in a supercell of 63 atoms.", "Its harmonic force constants come from moving each atom by ±0.02 Å, in r²SCAN in a supercell of 224 atoms. HSE06's and PBEsol's are those, plus the method's own difference from r²SCAN in 63 atoms. Each supercell has one k-point, away from Γ, and a cutoff of 420 eV. The dipoles' long-range part has VASP's Born charges in PBEsol, and the electronic permittivity in r²SCAN from our DFT code. It's multiplied by 1.07 in HSE06 and 0.89 in PBEsol, as fitted to their distant force constants.", "Its third- and fourth-order constants were fitted to the forces in small, randomly shaken supercells, in r²SCAN and in PBEsol. HSE06 has no fit of its own. It takes r²SCAN's, with the third order multiplied by 0.97, the ratio of the two methods' cubic forces in one shaken supercell.", "The conductivity is the lattice's alone, with three-phonon, four-phonon and natural isotope scattering, and is a mean over directions unless one is named. Relaxation times were summed over a mesh of 4,761 wavevectors, except in the three lowest branches, which our own script summed over 6,000 distinct ones that crowd towards Γ. There the three- and four-phonon rates are interpolated, with the three-phonon ones near Γ calculated on meshes two and four times as fine. For longer waves than were calculated, both are taken to fall as the square of the frequency. What the full solution of the Boltzmann equation adds to the relaxation times' result was taken from a mesh of 729 wavevectors, and the tunnelling between branches was added."], "known_error": "This method missed our pass mark against measurements at 300 K. For 11 impurities that give few free carriers, r²SCAN's added thermal resistivity is typically off by a factor of 1.6, either way, where the mark was 1.5. The worst three are off by 2.5 to 3, and the conductivity itself typically by 22%. Of 21 pairs of their samples that differ clearly, 15 are in the right order. A twelfth impurity gave no result. No oxide is in that check. It's much worse for dopants that give free carriers. For five in Si, 3C-SiC and GaN, the measured added resistivity is typically four times r²SCAN's, and can be far more, probably because the carriers' own scattering is left out. So these values aren't those of a crystal with that many free carriers. The change in the force constants is cut off beyond the nearest atoms, in every method alike. Against r²SCAN's own forces for a frozen sound wave, on ten dopants, that put the bonds' part of the scattering off by about 10% in the middle of the acoustic band, and by a typical factor of 1.5 (2.7 at worst) at the lowest frequencies tested, either way. Against published calculations of 12 defects, r²SCAN's added resistivity is within 40% for nine. For three shallow dopants it's about two to four times smaller than theirs, which we haven't explained."}, "results": {"r²SCAN": {"mean_conductivity_at_300_K_without_free_carriers_W_per_m_K": {"pure": 24.6, "1e17 per cm³": 24.6, "1e18 per cm³": 24.4, "1e19 per cm³": 22.7, "1e20 per cm³": 16.9, "1e21 per cm³": 8.79}, "defects_per_cm3_that_lower_it_by": {"a tenth": 1.4e+19, "half": 3.6e+20}, "with_1e20_defects_per_cm3": {"fall_at_300_K_percent": 31, "added_thermal_resistivity_at_300_K_m_K_per_kW": 19, "conductivity_at_300_K_with_part_of_the_scattering_W_per_m_K": {"the change of mass alone": 20.4, "the change of the bonds alone": 19.8}, "other_conductivities_W_per_m_K": {"across c, at 300 K": {"pure": 27.8, "with_defects": 18.8}, "along c, at 300 K": {"pure": 18.2, "with_defects": 13.0}, "at 200 K": {"pure": 43.5, "with_defects": 25.8}, "at 400 K": {"pure": 17.2, "with_defects": 12.8}, "at 600 K": {"pure": 10.6, "with_defects": 8.57}, "with boundaries that limit free paths to 20 nm, at 300 K": {"pure": 5.76, "with_defects": 4.86}, "with boundaries that limit free paths to 100 nm, at 300 K": {"pure": 10.4, "with_defects": 7.51}, "with boundaries that limit free paths to 1000 nm, at 300 K": {"pure": 17.0, "with_defects": 10.9}}, "below_which_half_of_the_heat_is_carried_by_relaxation_times_at_300_K": {"frequency_THz": {"pure": 1.7}, "free_path_nm": {"pure": 180}}, "mean_scattering_rates_of_phonons_at_300_K_per_ns": {"0.5 THz": {"by_the_defects": 0.12, "by_their_mass_alone": 0.011, "by_their_bonds_alone": 0.096, "in_the_pure_crystal": 1.8}, "1 THz": {"by_the_defects": 2.9, "by_their_mass_alone": 0.23, "by_their_bonds_alone": 1.6, "in_the_pure_crystal": 8.0}, "1.5 THz": {"by_the_defects": 46, "by_their_mass_alone": 1.9, "by_their_bonds_alone": 15, "in_the_pure_crystal": 21}, "2 THz": {"by_the_defects": 160, "by_their_mass_alone": 16, "by_their_bonds_alone": 21, "in_the_pure_crystal": 37}, "3 THz": {"by_the_defects": 69, "by_their_mass_alone": 42, "by_their_bonds_alone": 61, "in_the_pure_crystal": 130}, "4 THz": {"by_the_defects": 52, "by_their_mass_alone": 43, "by_their_bonds_alone": 22, "in_the_pure_crystal": 170}}}, "lowest_resonance": {"frequency_THz": 2.1}, "the_guest's_neighbours": [{"to": "1 O", "distance_Å": 2.15, "stretching_constant_eV_per_Å2": 10.0}, {"to": "3 O", "distance_Å": 2.17, "stretching_constant_eV_per_Å2": 9.9}, {"to": "1 O", "distance_Å": 2.44, "stretching_constant_eV_per_Å2": 1.8}], "Zn's_neighbours_in_the_pure_crystal": [{"to": "1 O", "distance_Å": 1.97, "stretching_constant_eV_per_Å2": 5.5}, {"to": "3 O", "distance_Å": 2.0, "stretching_constant_eV_per_Å2": 4.9}, {"to": "1 O", "distance_Å": 2.52, "stretching_constant_eV_per_Å2": -0.7}], "principal_stiffnesses_against_moving_that_atom_alone_eV_per_Å2": {"Gd": [18.4, 18.4, 22.7], "Zn in the pure crystal": [10.4, 10.4, 11.0]}}, "HSE06": {"mean_conductivity_at_300_K_without_free_carriers_W_per_m_K": {"pure": 25.5, "1e17 per cm³": 25.5, "1e18 per cm³": 25.3, "1e19 per cm³": 23.8, "1e20 per cm³": 18.1, "1e21 per cm³": 9.78}, "defects_per_cm3_that_lower_it_by": {"a tenth": 1.7e+19, "half": 4.3e+20}, "with_1e20_defects_per_cm3": {"fall_at_300_K_percent": 29, "added_thermal_resistivity_at_300_K_m_K_per_kW": 16, "conductivity_at_300_K_with_part_of_the_scattering_W_per_m_K": {"the change of mass alone": 21.0, "the change of the bonds alone": 21.3}, "other_conductivities_W_per_m_K": {"across c, at 300 K": {"pure": 28.7, "with_defects": 20.0}, "along c, at 300 K": {"pure": 19.1, "with_defects": 14.4}, "at 200 K": {"pure": 44.8, "with_defects": 27.8}, "at 400 K": {"pure": 17.8, "with_defects": 13.5}, "at 600 K": {"pure": 11.0, "with_defects": 9.08}, "with boundaries that limit free paths to 20 nm, at 300 K": {"pure": 5.88, "with_defects": 4.97}, "with boundaries that limit free paths to 100 nm, at 300 K": {"pure": 10.7, "with_defects": 7.79}, "with boundaries that limit free paths to 1000 nm, at 300 K": {"pure": 17.4, "with_defects": 11.5}}, "below_which_half_of_the_heat_is_carried_by_relaxation_times_at_300_K": {"frequency_THz": {"pure": 1.7}, "free_path_nm": {"pure": 180}}, "mean_scattering_rates_of_phonons_at_300_K_per_ns": {"0.5 THz": {"by_the_defects": 0.079, "by_their_mass_alone": 0.01, "by_their_bonds_alone": 0.062, "in_the_pure_crystal": 1.7}, "1 THz": {"by_the_defects": 1.7, "by_their_mass_alone": 0.21, "by_their_bonds_alone": 0.98, "in_the_pure_crystal": 8.2}, "1.5 THz": {"by_the_defects": 25, "by_their_mass_alone": 1.7, "by_their_bonds_alone": 8.5, "in_the_pure_crystal": 20}, "2 THz": {"by_the_defects": 100, "by_their_mass_alone": 12, "by_their_bonds_alone": 12, "in_the_pure_crystal": 35}, "3 THz": {"by_the_defects": 63, "by_their_mass_alone": 39, "by_their_bonds_alone": 53, "in_the_pure_crystal": 120}, "4 THz": {"by_the_defects": 53, "by_their_mass_alone": 46, "by_their_bonds_alone": 23, "in_the_pure_crystal": 170}}}, "lowest_resonance": {"frequency_THz": 2.3}, "the_guest's_neighbours": [{"to": "3 O", "distance_Å": 2.15, "stretching_constant_eV_per_Å2": 10.1}, {"to": "1 O", "distance_Å": 2.14, "stretching_constant_eV_per_Å2": 10.7}, {"to": "1 O", "distance_Å": 2.43, "stretching_constant_eV_per_Å2": 1.4}], "Zn's_neighbours_in_the_pure_crystal": [{"to": "1 O", "distance_Å": 1.98, "stretching_constant_eV_per_Å2": 5.2}, {"to": "3 O", "distance_Å": 2.0, "stretching_constant_eV_per_Å2": 4.9}, {"to": "1 O", "distance_Å": 2.54, "stretching_constant_eV_per_Å2": -0.8}], "principal_stiffnesses_against_moving_that_atom_alone_eV_per_Å2": {"Gd": [19.5, 19.5, 22.3], "Zn in the pure crystal": [10.7, 10.7, 10.9]}}, "PBEsol": {"mean_conductivity_at_300_K_without_free_carriers_W_per_m_K": {"pure": 23.3, "1e17 per cm³": 23.3, "1e18 per cm³": 23.1, "1e19 per cm³": 21.6, "1e20 per cm³": 16.3, "1e21 per cm³": 8.65}, "defects_per_cm3_that_lower_it_by": {"a tenth": 1.5e+19, "half": 3.9e+20}, "with_1e20_defects_per_cm3": {"fall_at_300_K_percent": 30, "added_thermal_resistivity_at_300_K_m_K_per_kW": 18, "conductivity_at_300_K_with_part_of_the_scattering_W_per_m_K": {"the change of mass alone": 19.4, "the change of the bonds alone": 19.1}, "other_conductivities_W_per_m_K": {"across c, at 300 K": {"pure": 26.2, "with_defects": 18.1}, "along c, at 300 K": {"pure": 17.5, "with_defects": 12.8}, "at 200 K": {"pure": 41.0, "with_defects": 25.0}, "at 400 K": {"pure": 16.3, "with_defects": 12.3}, "at 600 K": {"pure": 10.2, "with_defects": 8.32}, "with boundaries that limit free paths to 20 nm, at 300 K": {"pure": 5.48, "with_defects": 4.64}, "with boundaries that limit free paths to 100 nm, at 300 K": {"pure": 9.81, "with_defects": 7.18}, "with boundaries that limit free paths to 1000 nm, at 300 K": {"pure": 16.0, "with_defects": 10.5}}, "below_which_half_of_the_heat_is_carried_by_relaxation_times_at_300_K": {"frequency_THz": {"pure": 1.6}, "free_path_nm": {"pure": 190}}, "mean_scattering_rates_of_phonons_at_300_K_per_ns": {"0.5 THz": {"by_the_defects": 0.11, "by_their_mass_alone": 0.012, "by_their_bonds_alone": 0.089, "in_the_pure_crystal": 1.9}, "1 THz": {"by_the_defects": 2.8, "by_their_mass_alone": 0.25, "by_their_bonds_alone": 1.5, "in_the_pure_crystal": 8.4}, "1.5 THz": {"by_the_defects": 43, "by_their_mass_alone": 2.2, "by_their_bonds_alone": 13, "in_the_pure_crystal": 22}, "2 THz": {"by_the_defects": 150, "by_their_mass_alone": 22, "by_their_bonds_alone": 19, "in_the_pure_crystal": 40}, "3 THz": {"by_the_defects": 71, "by_their_mass_alone": 51, "by_their_bonds_alone": 60, "in_the_pure_crystal": 120}, "4 THz": {"by_the_defects": 47, "by_their_mass_alone": 33, "by_their_bonds_alone": 22, "in_the_pure_crystal": 190}}}, "lowest_resonance": {"frequency_THz": 2.1}, "the_guest's_neighbours": [{"to": "2 O", "distance_Å": 2.15, "stretching_constant_eV_per_Å2": 10.2}, {"to": "2 O", "distance_Å": 2.16, "stretching_constant_eV_per_Å2": 9.8}, {"to": "1 O", "distance_Å": 2.42, "stretching_constant_eV_per_Å2": 1.8}], "Zn's_neighbours_in_the_pure_crystal": [{"to": "1 O", "distance_Å": 1.97, "stretching_constant_eV_per_Å2": 5.4}, {"to": "3 O", "distance_Å": 2.0, "stretching_constant_eV_per_Å2": 4.7}, {"to": "1 O", "distance_Å": 2.52, "stretching_constant_eV_per_Å2": -0.7}], "principal_stiffnesses_against_moving_that_atom_alone_eV_per_Å2": {"Gd": [18.0, 18.0, 21.9], "Zn in the pure crystal": [10.0, 10.0, 10.5]}}}, "agreement": "At 300 K, 1e20 of these defects per cm³ lower the mean conductivity by 31% in r²SCAN, 29% in HSE06 and 30% in PBEsol. So the methods agree closely on the added resistivity, whose largest value is 1.16 times the smallest. Beside that of the Zn that it replaces, the guest's mean stiffness is 87% higher in r²SCAN, 89% higher in HSE06 and 90% higher in PBEsol. In every method the changes of mass and of the bonds scatter about equally. The lowest resonance is at 2.1 THz in r²SCAN, 2.3 THz in HSE06 and 2.1 THz in PBEsol.", "structure": {"host": {"cell_in_Å": {"r²SCAN": {"a": 3.317, "c": 25.809}, "HSE06": {"a": 3.313, "c": 25.837}, "PBEsol": {"a": 3.317, "c": 25.791}}, "sites_in_r²SCAN": [["Zn", "3a", 0.0, 0.0, -0.0004], ["In", "3a", 0.0, 0.0, 0.2153], ["Ga", "3a", 0.0, 0.0, 0.4313], ["O", "3a", 0.0, 0.0, 0.0973], ["O", "3a", 0.0, 0.0, 0.3548], ["O", "3a", 0.0, 0.0, 0.507], ["O", "3a", 0.0, 0.0, 0.9232]], "starting_structure": "a calculated one from the Materials Project"}, "the_guest's_place_in_r²SCAN_as_fractions_of_the_cell": [0.0, 0.0, 0.999], "nearby_atoms_in_r²SCAN_in_Å_from_the_guest_with_x_along_a_and_y_in_the_plane_of_a_and_b": [["Gd", 0.0, 0.0, 0.0], ["O", 0.0, 0.0, -2.15], ["O", -1.8, -1.04, 0.62], ["O", 0.0, 2.08, 0.62], ["O", 1.8, -1.04, 0.62], ["O", 0.0, 0.0, 2.44], ["Ga", -1.7, -0.98, 2.61], ["Ga", 0.0, 1.97, 2.61], ["Ga", 1.7, -0.98, 2.61], ["Zn", 1.7, -2.95, -0.01], ["Zn", 1.71, 2.95, -0.01], ["Zn", -1.7, 2.95, -0.01], ["Zn", 3.41, 0.0, -0.01], ["Zn", -3.41, 0.0, -0.01], ["Zn", -1.7, -2.95, -0.01]]}, "notes": {"on all the methods": ["These values are for this defect alone, spread at random, with no clusters or precipitates. The higher concentrations may be far more than the crystal can dissolve.", "A charged defect comes with free carriers or with other defects that balance its charge, and their own scattering is left out, as is any heat that carriers conduct. For a shallow dopant, the free carriers can scatter more than the dopant does.", "The charge's pull on the ions is included only within the supercell. In 16 tests in r²SCAN, carrying it on to 11 Å by Coulomb's law typically raised the added resistivity by about 10% (from −4 to +21%), so it's probably a little low here, unless other charges screen that pull. The rates at the lowest frequencies typically rose by half, and at most nearly threefold, while some others fell. In 56 more tests it moved the lowest resonance by over 10% in about a tenth, and at most by a factor of two.", "The 4f electrons of Gd are held in the core, as many as Gd³⁺ has.", "In r²SCAN the defect has less symmetry in the small supercell than in the large one. So where HSE06 and PBEsol split neighbours or stiffnesses that are alike in r²SCAN, that's probably their small supercell's doing.", "Spin–orbit coupling is left out.", "In r²SCAN, the added resistivity at 1e20 per cm³ changes by under 0.1% without the finest mesh of wavevectors, by relaxation times, and by 1.3% if the second neighbours' own force constants come from the strain alone.", "The real material's atoms are disordered, which scatters phonons strongly. This ordered model conducts much better, so a defect lowers its conductivity by a larger share.", "The pure crystal's own force constants and scattering rates were calculated once beforehand, in 1,491 core-hours, which the runs below leave out.", "VASP prints its BRMIX warning once in a charged cell's first, rough run, since that starts from neutral atoms' density. That one is harmless."]}, "run_times": ["r²SCAN relaxation in VASP (63 atoms): 610 s on 16 vCPUs (AMD EPYC).", "r²SCAN force constants in VASP, 2 runs (63 atoms): 2,833 to 5,020 s each on 16 vCPUs (AMD EPYC, Intel Xeon).", "the change in the force constants, and the supercell's stability, 4 runs: 1 to 2 s each on 4 vCPUs (AMD EPYC, Intel Xeon).", "r²SCAN relaxation in VASP (175 atoms): 1,612 s on 32 vCPUs (AMD EPYC).", "r²SCAN force constants in VASP, 4 runs (175 atoms): 2,132 to 3,591 s each on 32 vCPUs (AMD EPYC, Intel Xeon).", "the T-matrix, and the Boltzmann equation in phono3py, 3 runs: 188 to 270 s each on 16 vCPUs (AMD EPYC, Intel Xeon).", "the scattering's phase shifts, for any resonances, 3 runs: 53 to 77 s each on 16 vCPUs (AMD EPYC).", "HSE06 relaxation in VASP (63 atoms): 1,528 s on 16 vCPUs (AMD EPYC).", "HSE06 force constants in VASP, 5 runs (63 atoms): 1,530 to 2,601 s each on 16 vCPUs (AMD EPYC, Intel Xeon).", "PBEsol relaxation in VASP (63 atoms): 227 s on 16 vCPUs (AMD EPYC).", "PBEsol force constants in VASP (63 atoms): 1,647 s on 16 vCPUs (Intel Xeon)."]}